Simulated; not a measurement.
{"formula": "Zr3Co4Ga2", "space_group": "C2/m", "property": "magnetic ground state among collinear orders", "method": {"name": "r²SCAN", "program": "dft", "known_error": "On metals of V to Ni other than oxides and halides in our tests, it told rightly whether a magnet has a net moment or is an antiferromagnet in 82 of 96, made strong magnets' net moments 14% too large on average, and gave moments to 13 of 22 that have no magnetic order. Its competing phases and elements may have used any of our builds. Put on one zero, their energies agreed within 0.13 meV per atom in nine of ten, but about one magnetic run in fifty ended in another state."}, "notes": ["The moments are spins alone, and a site's is that within a sphere whose radius is about 0.4 of its atom's shortest bond.", "A label such as Zr2 counts that element's sites, in the structure's order.", "r²SCAN puts the magnetic metals Cr, Fe and Co too low in energy beside many of their compounds, so one that has been made can seem unstable, most of all where that element is among its competing phases.", "Plain r²SCAN's moments in the antiferromagnetic metals that we tested were about right where the measured ones are large, but 1 to 2 μB too high where those are about 2 μB or less. Plain r²SCAN also gives moments, small or large, to many metals that have no magnetic order."], "caution": "Some of these results are doubtful; see the notes after them.", "structure": {"cell": {"a": 9.029, "b": 4.045, "c": 7.711, "beta": 95.74}, "sites": [["Zr", "2a", 0, 0, 0], ["Zr", "4i", 0.3702, 0, 0.6227], ["Co", "4i", 0.075, 0, 0.6244], ["Co", "4i", 0.27, 0, 0.9146], ["Ga", "4i", 0.3228, 0, 0.2261]], "relaxed_in": "r²SCAN", "starting_structure": "a calculated one from the Alexandria database"}, "values": {"magnetic_order": "antiferromagnetic", "kind_of_order_is_decided_in_this_method": true, "net_moment_μB_per_formula_unit": 0.0, "site_moments_μB": {"Zr2": [0.04, -0.04], "Co1": [1.15, -1.15], "Co2": [0.97, -0.97]}, "list_of_orders": [{"order": "the ground state's order (spins opposed in none of the Co1–Co1 pairs at 2.23 Å, none of the Co2–Co2 pairs at 2.49 Å, none of the Co1–Co2 pairs at 2.69 Å, none of the Co2–Co2 pairs at 4.05 Å and all at 4.09 Å)", "energy_meV_per_magnetic_atom": -4.3}, {"order": "spins opposed in none of the Co1–Co1 pairs at 2.23 Å, all of the Co2–Co2 pairs at 2.49 Å, none of the Co1–Co2 pairs at 2.69 Å, none of the Co2–Co2 pairs at 4.05 Å and none at 4.09 Å (0.4 to 1.1 μB on Co)", "energy_meV_per_magnetic_atom": -0.3}, {"order": "spins opposed in none of the Co1–Co1 pairs at 2.23 Å, none of the Co2–Co2 pairs at 2.49 Å, all of the Co1–Co2 pairs at 2.69 Å, none of the Co2–Co2 pairs at 4.05 Å and none at 4.09 Å (0.5 to 1.0 μB on Co)", "energy_meV_per_magnetic_atom": 0}, {"order": "spins opposed in all of the Co1–Co1 pairs at 2.23 Å, all of the Co2–Co2 pairs at 2.49 Å, none of the Co1–Co2 pairs at 2.69 Å, none of the Co2–Co2 pairs at 4.05 Å and none at 4.09 Å (0.3 μB on Co)", "energy_meV_per_magnetic_atom": 35}]}, "ground_state": {"method": "r²SCAN", "program": "dft", "energy_above_hull_meV_per_atom": 147}, "notes_on_the_results": {"notes": ["By their coarse meshes of k-points, the list's energies can be several meV off.", "Spins are parallel out to 4.21 Å, and opposed in all of the Co2–Co2 pairs at 4.23 Å and in all of the Co1–Co2 pairs at 4.23 Å.", "This is the lowest state found from 26 collinear starts. The list's distances and energies, per Co, are from rougher runs with fewer k-points, on the structure relaxed from parallel spins. With the two compared states relaxed and with the full k-points, this state lies 7.9 meV per Co below the state that parallel spins led to. Some spins of a parallel start turned over by themselves, so there is no relaxed parallel state to compare with. The list leaves out further states, from +1.5 up."]}}